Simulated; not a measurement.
{"formula": "GaAl2N3", "space_group": "Cm", "property": "point defect", "of": {"defect": "Fe on Ga's site", "site": ["Ga", "2a", 0.3325, 0, 0.6641]}, "method": {"name": "r²SCAN supercell at one k-point, searched from several starting structures in PBEsol, corrected for its size, and set against HSE06's band edges", "program": "VASP 6.6.1, with our DFT code for the band edges and the permittivity, and pydefect 0.10.1 for the correction", "known_error": "Twenty-nine levels of Ti to Cu, nearly all in tetrahedral semiconductors, were 0.2 eV from measured ones on average, but both in gaps of over 3.5 eV were 0.8 too high; formation energies were 0.5 eV off for Schottky and Frenkel pairs, nearly all in halides, and a like calculation of neutral oxygen vacancies was 0.8 eV off."}, "notes": ["Only the nearest neighbours are listed, so longer bonds may be left out.", "The remaining notes are on the crystal's structure and ground state.", "The gap in r²SCAN is typically 20 to 30% too narrow, by our tests."], "caution": "Some of these results are doubtful; see the notes after them.", "values": {"stable_charges": null, "transition_levels": null, "formation_energy_with_fermi_level_at_valence_band_top_eV": null, "formation_energy_with_fermi_level_in_mid_gap_eV": null}, "structure": {"cell": {"a": 11.475, "b": 3.131, "c": 7.414, "beta": 104.81}, "sites": [["Ga", "2a", 0, 0, 0], ["Ga", "2a", 0.3325, 0, 0.6641], ["Al", "2a", 0.0556, 0, 0.6086], ["Al", "2a", 0.3866, 0, 0.2773], ["Al", "2a", 0.6655, 0, 0.3325], ["Al", "2a", 0.7208, 0, 0.945], ["N", "2a", 0.1281, 0, 0.8691], ["N", "2a", 0.1785, 0, 0.4785], ["N", "2a", 0.4621, 0, 0.5367], ["N", "2a", 0.5144, 0, 0.1574], ["N", "2a", 0.7913, 0, 0.2067], ["N", "2a", 0.8451, 0, 0.8202]], "relaxed_in": "r²SCAN", "starting_structure": "a calculated one from the Materials Project"}, "ground_state": {"method": "r²SCAN", "program": "our DFT code", "energy_above_hull_meV_per_atom": 6, "magnetic_order": "none"}, "notes_on_the_results": {"notes": ["Charges from +3 to −3 were calculated, in a supercell of 96 atoms whose images lie 9.7 Å apart. There, at one mean-value k-point, away from Γ, VASP relaxed 35 defect structures with PBEsol, and then, with r²SCAN, the best at each charge that the defect held. A relaxation stops, often at its first step in the second functional, once it is predicted to gain under 4 meV more in the first or 8 meV in the second, and that gain is counted. One that runs out of steps may have up to 50 meV left. The size correction (after Kumagai and Oba) uses a static permittivity of 8.3 to 9.5 by axis. Of two sites it is on the one that is lowest at a charge of −1, by 0.03 eV in PBEsol. Its other charges were started only there, and on another site its levels may differ.", "The band edges are HSE06's, by our DFT code, 4.7 eV apart. Aligned by the mean electrostatic potential, HSE06's valence-band top lies 0.63 eV below r²SCAN's, and its conduction-band bottom 0.16 eV above r²SCAN's, whose gap is 3.89 eV with the supercell's settings. Unless it is said below, a deep level stays put while those edges move, so its depth changes by that edge's shift.", "The defect's levels aren't settled, since at a charge of −1 and −2 a run didn't finish or didn't settle.", "The study goes on without counting those runs of the defect, so none of the numbers below is settled. As the Fermi level rises through the gap, the defect's charge goes from +2 to +1, then 0, then −2. (+2/+1) lies 0.33 eV above the valence-band top and 4.36 eV below the conduction-band bottom. (+1/0) lies 0.93 eV above the valence-band top and 3.75 eV below the conduction-band bottom. (0/−2) lies 4.48 eV above the valence-band top and 0.21 eV below the conduction-band bottom. It takes more than one electron at once (negative U), and there the charge −1 lies 0.14 eV higher.", "At a charge of −2, with three unpaired electrons and 96% of the atoms' spin on one Fe, it has 4 N at 2.06 to 2.10 Å, where Ga had 4 N at 1.93 to 1.96 Å. At a charge of 0, with five unpaired electrons and 85% of the atoms' spin on one Fe, it has 4 N at 1.95 to 1.98 Å, where Ga had 4 N at 1.93 to 1.96 Å. At a charge of +1, with four unpaired electrons and 87% of the atoms' spin on one Fe, it has 4 N at 1.88 to 1.95 Å, where Ga had 4 N at 1.93 to 1.96 Å. At a charge of +2, with three unpaired electrons and 88% of the atoms' spin on one Fe, it has 4 N at 1.83 to 1.86 Å, where Ga had 4 N at 1.93 to 1.96 Å.", "Formation energy, not settled: 1.40 eV with the Fermi level in mid-gap (0.14 eV at the valence-band top and 0.98 eV at the conduction-band bottom), under the conditions of growth that favour the defect most, with chemical potentials, counted from the elements at 0 K, of −0.08 eV for Fe and −0.28 eV for Ga, in equilibrium with N₂ gas at 1000 K and 1 bar, solid AlN from the Materials Project and solid Fe₃Ga from the Materials Project. These energies put the crystal 6 meV per atom above its competing phases of other formulas, which is within the functional's error, so it is taken as level with them, which narrows the chemical potentials' range or fixes them.", "At a charge of +1 the defect can capture an electron from the conduction-band bottom, which frees 3.75 eV. Its luminescence isn't settled, since its levels aren't, so these numbers are only for information. The atoms then move, by 0.9 amu^½ Å in mass-weighted distance, and give 0.53 eV to phonons, so the emission peaks at 3.23 eV. Of that relaxation, 0.19 eV is the correction for the cell's size, mostly for the ions' polarisation beyond it. The motion and its forces are only those within the cell. By the forces that set off that motion, the phonons' mean energy is 84 meV, and so the Huang–Rhys factor is 6.3. That makes the band 0.49 eV wide at half its height in the cold, and 0.51 eV at 300 K. The two states' parabolas cross 5.0 eV up, which is the classical barrier to capture without light. Any error in HSE06's gap passes into these energies.", "At a charge of −1 and −2 at least one starting structure didn't settle, or rearranged the whole cell, and is left out. Where Fe has a partly filled d or f shell, its levels are less sure, since r²SCAN misplaces such a shell. That near the conduction-band bottom, and at so high a charge, (0/−2) may not lie in the gap at all, given the error of the correction for the cell's size."]}, "run_times": {"this_property": ["Our DFT code, r²SCAN single point (12 atoms, 81 k-points): 15 s on 4 vCPUs (AMD EPYC 7R13).", "Our DFT code, HSE06 single point (12 atoms, 48 k-points): 28 s on 16 vCPUs (AMD EPYC).", "Our DFT code, r²SCAN single point with band energies (12 atoms, 162 k-points, bands at 4 k-points): 13 s on 4 vCPUs (AMD EPYC).", "Our DFT code, r²SCAN DFPT Γ-point phonons, permittivity and Born charges with their ground state (12 atoms, 81 k-points, further k-points of its own for the field's response): 54 s on 4 vCPUs (Intel Xeon 6975P-C).", "pydefect, finite-size charge corrections, 38 runs: 2 to 3 s each on 4 vCPUs, summing to 1.8 min.", "Its runs, timed or not, include those on the perfect crystal, and any on an element, but not those behind its hull of competing phases."]}}